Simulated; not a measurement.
{"molecule": "HfCpF3", "what": "The cross section and rate for the ionisation of (cyclopentadienyl)trifluorohafnium by electrons, with its polarisability, in the gas", "formula": "C5H5F3Hf", "ligands": {"Cp": "cyclopentadienyl"}, "about": "Each species is calculated as one molecule in vacuum, in its lowest form found. Molecules are chosen to fill series, and some have never been made.", "series": ["The ions of MCpF3, in the gas", "The ions of HfF3X, in the gas", "The ions of HfCpX3, in the gas", "The ions of HfCp₄₋ₙFₙ, in the gas", "The ions of HfCpFₙ, in the gas"], "method": {"structure": "The lowest form found of the neutral, a singlet, from starts that the learned potential OrbMol-v2 proposed. It was relaxed in ωB97X-D3(BJ), in PySCF.", "cross_section": "The binary-encounter-Bethe (BEB) model of Kim and Rudd (Phys. Rev. A 50, 3954), a formula with no fitted constant, on the binding and kinetic energies of Hartree–Fock orbitals from PySCF 2.15.1. Those are in def2-TZVP. The level with the largest share (100%) of the orbital that ωB97X-D3(BJ)'s ion lacks is moved to ωB97M-V's vertical ionisation energy, as is any that lies above that, and the others keep Hartree–Fock's energies, which are often too deep. The rates depend strongly on those levels, so they're rougher than the peak. It's the total over all the ions that a collision gives, but leaves out excitation followed by autoionisation. Orbitals of like energies are listed together. Atoms beyond Ne have that basis uncontracted, and SBKJC core potentials, after Huo and Kim (Chem. Phys. Lett. 319, 576). Ionisation from those cores is left out.", "on_G₀W₀'s_levels": "The same sum, on ωB97X-D3(BJ)'s orbitals in that basis, with their binding energies from PySCF's G₀W₀ (density-fitted, by analytic continuation), and with no level moved. Each estimates a band of the photoelectron spectrum, without spin–orbit coupling, though beyond about 20 eV a real band often breaks up into satellites. Levels that DFT puts deeper than 40 eV only keep DFT's energies, and are marked so. A level's make-up is Löwdin's, in the free atoms' orbitals.", "dipole_and_polarisability": "ωB97M-V without its VV10 term, in PySCF, with all electrons in x2c-TZVPPall and diffuse functions. The polarisability is the electronic part alone, from the dipole in small static fields."}, "checks_against_measurements": ["On 1 measured peak cross section of a transition metal's compound, BEB on Hartree–Fock's levels is off by 0.30 Å² (2.0%), but that is too few to judge. BEB on G₀W₀'s levels is off by 9.7%.", "The rates, and the cross sections away from the peak, aren't checked.", "On 23 measured first photoelectron bands of transition metals' compounds (mostly closed shells), G₀W₀ is off by a mean of 0.25 eV (2.6%) and at most 0.7 eV, which passes the limit of 5% that was set beforehand. Their deeper levels aren't checked.", "On 16 measured polarisabilities (of hydrides, halides, three metallocenes and OsO4), ωB97M-V is off by a mean of 0.31 Å³ (3.6%), which passes the limit of 6% that was set beforehand, as do its trends. It had no case like this one, so this counts as unchecked."], "vertical_ionisation_energy_eV": {"ωB97M-V": 9.87, "PBE0-D3(BJ)": 9.8, "r²SCAN-D4": 9.66, "B2GP-PLYP-D3(BJ)": 9.9}, "Hartree–Fock_orbitals_[binding_eV,kinetic_eV,electrons]": [[10.2, 31.4, 4, "moved to the ionisation energy"], [15.4, 37.1, 4], [15.6, 32.4, 2], [16.0, 37.4, 4], [16.5, 80.8, 6], [17.1, 77.3, 6], [17.6, 78.4, 6], [20.3, 26.3, 2], [21.2, 36.0, 4], [27.3, 41.4, 4], [33.0, 38.8, 2], [40.7, 101.5, 6], [46.9, 48.3, 6], [82.8, 33.1, 2], [306.7, 435.9, 10], [714.3, 1013.4, 6]], "BEB_cross_section_Å²": {"10 eV": 0.0333, "12 eV": 0.598, "15 eV": 1.38, "20 eV": 3.8, "30 eV": 8.69, "50 eV": 13.5, "70 eV": 15.1, "100 eV": 15.4, "200 eV": 13.2, "500 eV": 8.22, "1000 eV": 5.12}, "its_peak": {"eV": 92, "Å²": 15.5}, "BEB_rate_coefficient_for_Maxwellian_electrons_m³_per_s": {"kT = 2 eV": {"value": 2.8e-16, "with_the_methods'_highest_and_lowest_ionisation_energies": [2.7e-16, 3.1e-16]}, "kT = 3 eV": {"value": 2.2e-15, "with_the_methods'_highest_and_lowest_ionisation_energies": [2.2e-15, 2.4e-15]}, "kT = 5 eV": {"value": 1.5e-14, "with_the_methods'_highest_and_lowest_ionisation_energies": [1.5e-14, 1.6e-14]}, "kT = 10 eV": {"value": 8.6e-14, "with_the_methods'_highest_and_lowest_ionisation_energies": [8.6e-14, 8.9e-14]}}, "on_G₀W₀'s_levels": {"G₀W₀_levels_[binding_eV,kinetic_eV,electrons,make-up]": [[10.0, 35.1, 4, "85% C 2p"], [14.1, 40.7, 4, "72% C 2p"], [14.2, 81.8, 6, "93% F 2p"], [14.5, 67.0, 4, "68% F 2p, 24% C 2p"], [14.7, 48.0, 4, "52% C 2p, 25% F 2p"], [15.0, 65.9, 4, "66% F 2p"], [15.3, 51.8, 2, "46% C 2p, 44% F 2p"], [15.3, 78.6, 4, "84% F 2p"], [18.4, 26.6, 2, "55% C 2p, 29% H 1s"], [18.9, 36.8, 4, "49% C 2p, 25% C 2s"], [23.5, 42.1, 4, "55% C 2s, 29% C 2p"], [28.0, 39.4, 2, "62% C 2s, 24% C 2p"], [35.1, 106.5, 6, "87% F 2s"], [42.3, 44.4, 6, "92% Hf 5p", "DFT's"], [74.3, 33.6, 2, "97% Hf 5s", "DFT's"], [280.6, 435.4, 10, "99% C 1s", "DFT's"], [672.9, 1012.9, 6, "100% F 1s", "DFT's"]], "BEB_cross_section_Å²": {"10 eV": 0.00608, "12 eV": 0.519, "15 eV": 1.47, "20 eV": 4.97, "30 eV": 10.6, "50 eV": 15.9, "70 eV": 17.6, "100 eV": 17.9, "200 eV": 15.1, "500 eV": 9.35, "1000 eV": 5.8}, "its_peak": {"eV": 89, "Å²": 17.9}, "BEB_rate_coefficient_for_Maxwellian_electrons_m³_per_s": {"kT = 2 eV": 2.8e-16, "kT = 3 eV": 2.5e-15, "kT = 5 eV": 1.8e-14, "kT = 10 eV": 1e-13}, "agreement": "Its first level, at 9.97 eV, is 1% above ωB97M-V's vertical ionisation energy without its spin–orbit shift. Its peak is 16% above that on Hartree–Fock's levels, and its rate at kT = 3 eV is 14% above theirs."}, "in_ωB97M-V": {"dipole_moment_D": 3.57, "mean_polarisability_Å³": 12.5}, "atoms_in_ωB97X-D3(BJ)_Å": "Hf 0.000 0.000 0.000; C -0.774 2.298 -0.619; C -1.385 1.398 -1.532; C -0.363 0.823 -2.333; C 0.879 1.355 -1.905; C 0.624 2.268 -0.846; H -1.289 2.877 0.147; H -2.451 1.176 -1.597; H -0.507 0.075 -3.112; H 1.862 1.095 -2.300; H 1.378 2.828 -0.291; F -1.103 0.214 1.557; F 1.789 -0.197 0.672; F -0.468 -1.726 -0.702", "run_times": ["ωB97X-D3(BJ) relaxations of a neutral species, with its vibrations, and its single points in four functionals and with spin–orbit coupling, and its ions at that structure, its Hartree–Fock orbitals and its dipole in small fields, in PySCF (14 atoms): 1,083 s on 8 vCPUs (AMD EPYC).", "ωB97X-D3(BJ) single points of a neutral and its cation, with the neutral's Hartree–Fock orbitals and G0W0 levels, in PySCF (14 atoms): 106 s on 8 vCPUs (AMD EPYC)."]}